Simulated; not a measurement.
{"formula": "Y2IrIn", "space_group": "P4/mmm", "property": "orbital make-up of the electronic states", "method": {"name": "r²SCAN, with Löwdin's projections of the states", "program": "our DFT code", "known_error": "In our tests on 61 crystals, our DFT code and VASP agreed within 0.05 eV on a centre and 1 point on a share nine times in ten, but another choice of orbitals often changes a share by 10 to 60% of itself, and typically moves a centre by 0.1 eV, or by 0.3 for an early metal's d and 0.7 for a metal's p."}, "notes": ["Our DFT code projects the states on free atoms' orbitals, made orthogonal by Löwdin's method, and our own script averages over energy, so counts and shares are approximate.", "A shell's centre is the mean energy of the middle 80% of its filled states, over all its element's atoms, and its marks are the means around their 10% and 90% points. Its count includes its share of the bonds, so a formally empty shell has one too.", "Energies are from the Fermi level, and states are counted down to −12 eV, or −17 for Y 4d, In 5s and In 5p. A shell may have gaps between its marks, so its centre is a mean and needn't be a level. Weight in a distant band can pull a mark far out, and the centre too.", "Densities of states are of both spins, and are converged to about 5%, except beside narrow peaks and in dips. Those at the Fermi level are averaged over about 0.1 eV, so beside a steep edge they take in its tail.", "The rest of the states lies in shells that aren't named, such as most elements' outer s, or in no orbital, as between the atoms. Most metals' empty p shells aren't projected on, so their neighbours' counts and shares take in part of that weight.", "The d shell of Y is wide enough to take in part of the neighbours' states, so its weight in the filled states and at the Fermi level can be too high.", "These states are calculated without spin–orbit coupling, which would split In 5p and Ir 5d."], "structure": {"cell": {"a": 3.427, "c": 7.992}, "sites": [["Y", "2g", 0, 0, 0.211], ["Ir", "1c", 0.5, 0.5, 0], ["In", "1d", 0.5, 0.5, 0.5]], "relaxed_in": "r²SCAN", "starting_structure": "a calculated one from the Alexandria database"}, "values": {"filled_shells": {"Y 4d": {"electrons_per_atom": 2.1, "centre_eV": -2.64, "lower_mark_eV": -4.9, "upper_mark_eV": -0.7}, "Ir 5d": {"electrons_per_atom": 8.0, "centre_eV": -2.76, "lower_mark_eV": -3.7, "upper_mark_eV": -1.5}, "In 5s": {"electrons_per_atom": 1.2, "centre_eV": -5.74, "lower_mark_eV": -7.6, "upper_mark_eV": -2.7}, "In 5p": {"electrons_per_atom": 2.3, "centre_eV": -2.16, "lower_mark_eV": -5.6, "upper_mark_eV": -0.6}}, "states_at_the_fermi_level_per_eV_per_atom": 0.48, "mean_states_per_eV_per_atom_in_ranges_from_the_fermi_level": {"−1.5 to 0 eV": 0.54, "−0.3 to 0 eV": 0.41, "0 to 0.3 eV": 0.65, "0 to 1.5 eV": 0.78}, "shares_at_the_fermi_level_percent": {"Ir 5d": 42, "Y 4d": 30, "In 5p": 15, "In 5s": 2, "the rest": 10}, "states_at_the_fermi_level_per_eV_per_atom_of_its_element": {"Y 4d": 0.29, "Ir 5d": 0.81, "In 5s": 0.046, "In 5p": 0.29}}, "ground_state": {"method": "r²SCAN", "program": "our DFT code", "energy_above_hull_meV_per_atom": 43, "magnetic_order": "none"}, "notes_on_the_results": {"notes": ["Within 1.5 eV of the Fermi level the density of states, per eV and atom and averaged over about 0.1 eV, is highest (1.22) at +1.30 eV. Within 1.5 eV of the Fermi level it is lowest (0.31) at −0.30 eV."]}, "run_times": {"this_property": ["Our DFT code, r²SCAN single point with density of states (4 atoms, 500 k-points, 3,249-point k-mesh for the density of states): 19 s on 4 vCPUs (AMD EPYC)."]}}